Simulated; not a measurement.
{"formula": "CsKSnF6", "space_group": "P312", "property": "effective masses", "method": {"name": "r²SCAN without spin–orbit coupling or phonons, as the bare bands' conductivity masses, averaged over each edge's carriers at 300 K", "program": "The DFT code and BoltzTraP2 26.3.1", "known_error": "We have no test on bands as narrow as its holes', whose masses depend strongly on the functional, and whose real carriers often hop as small polarons, while in our tests the electrons' masses of 12 semiconductors were 8% off HSE06's."}, "notes": ["A carrier's mass is the harmonic mean over directions.", "The distance to the next band is the least at one k-point, among the states within 0.1 eV of the edge.", "A density-of-states mass gives the effective density of states at 300 K, and can lie under the conductivity mass where a band isn't parabolic.", "Spin–orbit coupling on its heavy atoms can change the masses markedly.", "The remaining notes are on the crystal's structure and ground state.", "The gap of a halide in r²SCAN is typically 25 to 35% too narrow, by our tests."], "values": {"electron_mass_mₑ": 0.71, "electron_masses_by_direction_mₑ": {"in the ab plane": 0.71, "along c": 0.72}, "electron_density_of_states_mass_mₑ": 0.7, "effective_density_of_conduction_states_at_300_K_per_cm3": 1.5e+19, "conduction_bottom_at": "Γ", "distance_to_the_next_conduction_band_eV": 3.0, "hole_mass_mₑ": 34, "hole_masses_by_direction_mₑ": {"in the ab plane": 41, "along c": 25}, "hole_density_of_states_mass_mₑ": 17, "effective_density_of_valence_states_at_300_K_per_cm3": 1.7e+21, "valence_top_at": "Γ", "distance_to_the_next_valence_band_eV": 0.0}, "structure": {"cell": {"a": 6.386, "c": 5.819}, "sites": [["Cs", "1a", 0, 0, 0], ["K", "1d", "1/3", "2/3", 0.5], ["Sn", "1f", "2/3", "1/3", 0.5], ["F", "6l", 0.4143, 0.0741, 0.6918]], "relaxed_in": "r²SCAN", "starting_structure": "a calculated one from the Alexandria database"}, "ground_state": {"method": "r²SCAN", "program": "dft", "energy_above_hull_meV_per_atom": 37, "magnetic_order": "none"}, "run_times": {"this_property": ["r²SCAN single point with band energies, 3 runs (9 atoms, 4×4×4 k-mesh): from 19 s (bands at 44 k-points) to 21 s (bands at 42 k-points) on 4 vCPUs (Intel Xeon), summing to 60 s.", "r²SCAN single point with band energies, 2 runs (9 atoms, 4×4×4 k-mesh, bands at 320 k-points): 8 to 14 s each on 16 vCPUs.", "BoltzTraP2, band interpolation and Boltzmann transport (9 atoms, 7 bands, 120 irreducible k-points): 5 s on 4 vCPUs (Intel Xeon).", "Together these used 10 vCPU-minutes."]}}